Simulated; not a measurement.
{"formula": "Eu3BiO7", "space_group": "P-1", "property": "orbital make-up of the electronic states", "method": {"name": "r²SCAN, with Löwdin's projections of the states", "program": "our DFT code", "known_error": "In our tests on 61 crystals, our DFT code and VASP agreed within 0.05 eV on a centre and 1 point on a share nine times in ten, but another choice of orbitals often changes a share by 10 to 60% of itself, and typically moves a centre by 0.1 eV, or by 0.3 for an early metal's d and 0.7 for a metal's p."}, "notes": ["Our DFT code projects the states on free atoms' orbitals, made orthogonal by Löwdin's method, and our own script averages over energy, so counts and shares are approximate.", "A shell's centre is the mean energy of the middle 80% of its filled states, over all its element's atoms, and its marks are the means around their 10% and 90% points. Its count includes its share of the bonds, so a formally empty shell has one too.", "What a shell has below the lowest energy that is counted, as in the 2s bands of N, O and F, is left out, so its count can be short.", "Energies are from the valence-band top, and states are counted down to −12 eV, or −17 for Bi 6s. A shell may have gaps between its marks, so its centre is a mean and needn't be a level. Weight in a distant band can pull a mark far out, and the centre too.", "The shares of the highest filled and the lowest empty state are means over any states that are degenerate with them. Those within 0.3 eV can differ, since a flatter band nearby can outweigh that state.", "The rest of the states lies in shells that aren't named, such as most elements' outer s, or in no orbital, as between the atoms. Most metals' empty p shells aren't projected on, so their neighbours' counts and shares take in part of that weight.", "The d shell of Eu is wide enough to take in part of the neighbours' states, so its weight in the filled states can be too high.", "These states are calculated without spin–orbit coupling, which would split Bi 6p and Eu 4f.", "The remaining notes are on the crystal's structure and ground state.", "r²SCAN puts Eu's filled 4f levels too high, which narrows the gap of a compound of divalent Eu or closes it, and its volume can be 5% too small. It also binds trivalent Eu too weakly, by about 0.6 eV for each Eu atom beyond its usual error, in our test against measurement.", "Beside the open 4f shell of trivalent Ce, Eu or Yb, the gap in r²SCAN usually opens at the 4f levels, and was 4 to 8 times too narrow in our tests on five oxides.", "r²SCAN can choose the wrong magnetic order, or give one to a crystal that really has none."], "caution": "The crystal's structure or ground state is in some doubt; see the notes after the results.", "structure": {"cell": {"a": 6.562, "b": 6.619, "c": 7.792, "alpha": 89.89, "beta": 72.74, "gamma": 81.5}, "sites": [["Eu", "2i", 0.0052, 0.5347, 0.2472], ["Eu", "2i", 0.4673, 0.2667, 0.3818], ["Eu", "2i", 0.4863, 0.254, 0.8795], ["Bi", "1a", 0, 0, 0], ["Bi", "1b", 0, 0, 0.5], ["O", "2i", 0.0729, 0.2911, 0.0126], ["O", "2i", 0.0742, 0.2945, 0.4527], ["O", "2i", 0.0871, 0.8886, 0.227], ["O", "2i", 0.3325, 0.9226, 0.4511], ["O", "2i", 0.346, 0.9291, 0.8841], ["O", "2i", 0.3513, 0.4431, 0.6655], ["O", "2i", 0.3632, 0.4569, 0.1567]], "relaxed_in": "r²SCAN", "starting_structure": "a guess, made by putting other elements into another crystal's structure, and relaxing or resizing it with learned potentials"}, "values": {"filled_shells": {"Eu 5d": {"electrons_per_atom": 1.1, "centre_eV": -3.07, "lower_mark_eV": -4.6, "upper_mark_eV": -1.8}, "Eu 4f": {"electrons_per_atom": 6.2, "centre_eV": -1.15, "lower_mark_eV": -2.1, "upper_mark_eV": -0.5}, "Bi 6s": {"electrons_per_atom": 1.0, "centre_eV": -9.51, "lower_mark_eV": -10.4, "upper_mark_eV": -7.6}, "Bi 6p": {"electrons_per_atom": 1.1, "centre_eV": -4.82, "lower_mark_eV": -5.8, "upper_mark_eV": -3.5}, "O 2p": {"electrons_per_atom": 4.8, "centre_eV": -2.65, "lower_mark_eV": -4.6, "upper_mark_eV": -1.4}}, "shares_within_0.3_eV_of_the_valence_band_top_percent": {"Eu 4f": 73, "O 2p": 24, "Eu 5d": 1, "the rest": 2}, "shares_within_0.3_eV_of_the_conduction_band_bottom_percent": {"Eu 4f": 83, "O 2p": 13, "Eu 5d": 1, "the rest": 2}, "shares_of_the_highest_filled_state_percent": {"Eu 4f": 69, "O 2p": 28, "Eu 5d": 1, "Bi 6s": 1, "the rest": 2}, "shares_of_the_lowest_empty_state_percent": {"Eu 4f": 89, "O 2p": 6, "Bi 6s": 1, "Eu 5d": 1, "the rest": 3}, "other_spins_edge_below_the_valence_band_top_eV": 1.14, "other_spins_edge_above_the_conduction_band_bottom_eV": 0.99, "top_and_bottom_have_opposite_spins": false}, "ground_state": {"method": "r²SCAN", "program": "our DFT code", "energy_above_hull_meV_per_atom": 0, "magnetic_order": "ferromagnetic"}, "notes_on_the_results": {"notes": ["The remaining notes are on the crystal's structure and ground state.", "Its Eu has a moment of about 6 μB, which marks it as trivalent, or nearly so. The real trivalent ion has no moment in its ground state, since its orbital moment, which is left out here, cancels its spin. r²SCAN also puts its one empty majority-spin 4f level at or just above the Fermi level, which closes any real gap or makes it far too narrow."]}, "run_times": {"this_property": ["Our DFT code, r²SCAN single point with density of states (22 atoms, 100 k-points, 648-point k-mesh for the density of states, spin-polarised): 7.3 min on 16 vCPUs (Intel Xeon)."]}}